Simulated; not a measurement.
{"formula": "Pd5Cu2Ag2", "space_group": "P-1", "property": "relaxed structure and formation energy", "method": {"name": "r²SCAN", "program": "dft", "known_error": "On alloys and other crystals with few anions or none in our tests, it missed measured formation enthalpies by 0.05 eV per atom and volumes by 1.5% on average. Its competing phases and elements may have used any of our builds. Put on one zero, their energies agreed within 0.13 meV per atom in nine of ten, but about one magnetic run in fifty ended in another state."}, "notes": ["A learned potential took the relaxation's first steps, and DFT finished it. No distortion of lower symmetry was looked for, except any that an order of spins or orbitals brings, so the crystal may be unstable against one.", "The hull is built from a list of measured and predicted phases of these elements, in the same method. Most of those were relaxed by a learned potential and then loosely by DFT, which in a few left the potential's cell as it was.", "In our tests the cohesive energies of 22 transition metals missed by 0.4 eV per atom on average, and a compound carries its elements' errors in proportion.", "The states at the Fermi level are averaged over about 0.1 eV.", "A label such as Pd1 counts that element's sites, in the structure's order.", "The formation energy is relative to fcc Pd (ferromagnetic in r²SCAN, unlike the real metal; the moments lower that metal by about 10 meV per Pd atom), fcc Cu and fcc Ag.", "Our list of phases has no other structure of this formula, so none was compared."], "values": {"formation_energy_eV_per_atom": -0.044, "energy_above_hull_meV_per_atom": 44, "cohesive_energy_eV_per_atom": 3.83, "band_gap_eV": 0.0, "states_at_fermi_level_per_eV_per_atom": 0.6, "unenhanced_sommerfeld_coefficient_mJ_per_K2_per_mol_of_atoms": 1.42, "density_g_per_cm3": 10.96, "volume_Å3_per_atom": 14.73, "magnetic_order": "none", "dimensions_of_bonding": 3, "is_polar": false, "nearest_neighbours_Å": {"Pd–Cu": 2.68, "Pd–Pd": 2.7, "Cu–Ag": 2.71}, "neighbours": {"Pd1": "6 Pd (2 at 2.73, 2 at 2.74 and 2 at 2.78 Å), 2 Cu at 2.73 Å and 4 Ag (2 at 2.76 and 2 at 2.81 Å) [cuboctahedron]", "Pd2": "4 Cu at 2.70 to 2.77 Å, 5 Pd at 2.70 to 2.83 Å and 3 Ag (1 at 2.71, 1 at 2.74 and 1 at 2.77 Å) [cuboctahedron]", "Pd3": "3 Cu (1 at 2.68, 1 at 2.70 and 1 at 2.81 Å), 6 Pd at 2.72 to 2.79 Å and 3 Ag (1 at 2.75 and 2 at 2.80 Å) [cuboctahedron]", "Cu": "8 Pd at 2.68 to 2.81 Å, 3 Ag (1 at 2.71, 1 at 2.72 and 1 at 2.75 Å) and 1 Cu at 2.86 Å [cuboctahedron]", "Ag": "3 Cu (1 at 2.71, 1 at 2.72 and 1 at 2.75 Å), 8 Pd at 2.71 to 2.81 Å and 1 Ag at 2.87 Å [cuboctahedron]"}, "lowest_mixture_of_other_formulas": [{"formula": "PdAg", "space_group": "R-3m", "share_of_atoms": 0.444, "formation_energy_eV_per_atom": -0.076, "structure_is_from": "the Materials Project"}, {"formula": "PdCu", "space_group": "Pm-3m", "share_of_atoms": 0.444, "formation_energy_eV_per_atom": -0.124, "structure_is_from": "the Materials Project"}, {"formula": "Pd", "share_of_atoms": 0.111}], "energy_above_that_mixture_meV_per_atom": 44}, "structure": {"cell": {"a": 4.735, "b": 4.773, "c": 6.199, "alpha": 74.45, "beta": 81.65, "gamma": 81.17}, "sites": [["Pd", "1a", 0, 0, 0], ["Pd", "2i", 0.2292, 0.1215, 0.55], ["Pd", "2i", 0.4468, 0.22, 0.1089], ["Cu", "2i", 0.3308, 0.6767, 0.3279], ["Ag", "2i", 0.1179, 0.5563, 0.7678]], "relaxed_in": "r²SCAN", "before_relaxation": {"source": "a calculated one from the Alexandria database", "space_group": "P-1", "cell": {"a": 4.806, "b": 4.835, "c": 6.254, "alpha": 74.68, "beta": 81.8, "gamma": 81.03}, "sites": [["Pd", "1a", 0, 0, 0], ["Pd", "2i", 0.2293, 0.1192, 0.5504], ["Pd", "2i", 0.4474, 0.2199, 0.109], ["Cu", "2i", 0.3308, 0.676, 0.3279], ["Ag", "2i", 0.1173, 0.5558, 0.7681]]}}, "notes_on_the_results": {"notes": ["No lower state came from starting with parallel spins."]}, "run_times": {"relaxation_and_ground_state": ["The learned potential PET-MAD, first guess at the structure, which DFT may not use (9 atoms): 12 s on 4 vCPUs (AMD EPYC).", "r²SCAN single point (9 atoms, 75 k-points, spin-polarised): 34 s on 4 vCPUs (Intel Xeon).", "r²SCAN single point, 4 runs (9 atoms): from 8 s (280 k-points, spin-polarised, light settings) to 51 s (756 k-points) on 16 vCPUs, summing to 81 s.", "r²SCAN relaxation (9 atoms, 288 k-points, 5 steps): 18 s on 16 vCPUs (Intel Xeon).", "r²SCAN single point with band energies (9 atoms, 336 k-points, bands at 874 k-points): 14 s on 16 vCPUs (AMD EPYC).", "Together these used 33 vCPU-minutes."]}}